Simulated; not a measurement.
{"formula": "CsBiMgSe3", "space_group": "P2_1/m", "property": "spin–orbit splittings at the band edges", "method": {"name": "r²SCAN with spin–orbit coupling", "program": "dft", "known_error": "In our tests on 11 semiconductors with no atom heavier than tellurium, r²SCAN's split-off energies were typically 5% under the measured ones (in Carrier and Wei, arXiv:cond-mat/0403409), while its gaps are usually too narrow, and its spin splittings have had only one test against measurement (Sakano et al., arXiv:1205.3005)."}, "notes": ["The bands, and so the gap, were made self-consistent with spin–orbit coupling, with no atom moved.", "The crystal has an inversion, which with time reversal keeps every level twofold, so no band's spins are split.", "Coordinates of k are in the reciprocal axes of the conventional cell.", "The remaining notes are on the crystal's structure and ground state.", "Without spin–orbit coupling, the gap in r²SCAN+rVV10 of a compound of Pb, Bi or Po can be far wider than the real one, as it is in PbTe and Bi₂Te₃.", "With spin–orbit coupling a gap in r²SCAN+rVV10 is usually too narrow, so it needn't be nearer the real one than the gap without."], "values": {"r²SCAN_gap_without_the_coupling_eV": 1.96, "r²SCAN_gap_with_the_coupling_eV": 1.38, "valence_top_at": "near k = (0, 0.19, 0.5)", "conduction_bottom_at": "zone-boundary point k = (0.5, 0, −0.5)", "valence_spin_splitting_meV": 0, "valence_spin_splitting_coefficient_α_eV_Å": 0, "conduction_spin_splitting_meV": 0, "conduction_spin_splitting_coefficient_α_eV_Å": 0}, "structure": {"cell": {"a": 9.702, "b": 4.304, "c": 10.251, "beta": 109.24}, "sites": [["Cs", "2e", 0.2091, 0.25, 0.2423], ["Bi", "2e", 0.6663, 0.25, 0.1252], ["Mg", "2e", 0.0891, 0.25, 0.6124], ["Se", "2e", 0.1247, 0.25, 0.8707], ["Se", "2e", 0.5339, 0.25, 0.8423], ["Se", "2e", 0.8117, 0.25, 0.4643]], "relaxed_in": "r²SCAN+rVV10", "starting_structure": "a calculated one from the Alexandria database"}, "ground_state": {"method": "r²SCAN+rVV10", "program": "dft", "energy_above_hull_meV_per_atom": 24, "magnetic_order": "none"}, "notes_on_the_results": {"notes": ["Without the coupling, neither edge is a threefold level that lies clear of the other bands, so no split-off energy is given."]}, "run_times": {"this_property": ["r²SCAN single point, 2 runs (12 atoms): 13 s (24 k-points) and 28 s (100 k-points) on 4 vCPUs (Intel Xeon).", "r²SCAN single point with band energies, 2 runs (12 atoms, 24 k-points): 6 s (bands at 66 k-points) and 10 s (bands at 43 k-points) on 16 vCPUs.", "r²SCAN single point with band energies (12 atoms, 24 k-points, bands at 26 k-points): 24 s on 4 vCPUs (Intel Xeon).", "r²SCAN+SOC single point with band energies (12 atoms, 24 k-points, with a search for the band edges over many further k-points): 22 s on 16 vCPUs (Intel Xeon).", "Together these used 14 vCPU-minutes."]}}